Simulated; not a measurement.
{"formula": "LiErO2", "space_group": "I4_1/amd", "property": "electric field gradients and quadrupole couplings", "method": {"name": "r²SCAN", "program": "our DFT code", "known_error": "In our tests on 74 crystals, 83 quadrupole couplings of various elements lay typically 10% from the measured ones, and within 25% four times in five, though small ones can be far off."}, "notes": ["The gradients are for atoms at rest. Vzz is the tensor's principal value of largest size. A coupling is the size of eQVzz/h, for the isotope's tabulated quadrupole moment Q (Stone, IAEA, INDC(NDS)-0833, 2021).", "Any hyperfine field from the 4f moments of Er is left out.", "The remaining notes are on the crystal's structure and ground state.", "A real form can lie above another if it is made at high pressure or temperature. DFT can also misrank two forms, as r²SCAN puts rutile above anatase, and hcp Co above bcc.", "Er is calculated as trivalent, with its 4f electrons held in the core, so their moment and levels are left out. Its PAW file is pslibrary's, regenerated with an added f projector that was set by agreement with VASP.", "The gap in r²SCAN is usually too narrow, but the 4f levels that are left out, above all Pr's and Tb's, can really lie inside a wide gap, and make the real one narrower still."], "caution": "The crystal's structure or ground state is in some doubt; see the notes after the results.", "structure": {"origin_choice": 2, "cell": {"a": 4.384, "c": 10.214}, "sites": [["Li", "4a", 0, 0.75, 0.125], ["Er", "4b", 0, 0.25, 0.375], ["O", "8e", 0, 0.25, 0.1525]], "relaxed_in": "r²SCAN", "starting_structure": "a measured one from the Crystallography Open Database"}, "values": {"sites": {"Li": {"Vzz_1e21_V_per_m2": 0.24, "asymmetry": 0.0, "Vzz_axis": "along c", "isotope": "7Li", "quadrupole_coupling_size_MHz": 0.229, "highest_NQR_line_MHz": 0.115}, "Er": {"Vzz_1e21_V_per_m2": null}, "O": {"Vzz_1e21_V_per_m2": -2.68, "asymmetry": 0.74, "isotope": "17O", "quadrupole_coupling_size_MHz": 1.66, "highest_NQR_line_MHz": 0.458}}}, "ground_state": {"method": "r²SCAN", "program": "our DFT code", "energy_above_hull_meV_per_atom": 18, "magnetic_order_without_4f_moments": "none"}, "notes_on_the_results": {"notes": ["In 10²¹ V/m², Vzz comes out as +7.48 (asymmetry 0.00) at Er. That isn't given as a value, since the 4f electrons are frozen as a round shell, which leaves out their own gradient.", "The remaining notes are on the crystal's structure and ground state.", "The crystal lies 18 meV per atom above another structure of this formula, one built by analogy with a form of LiDyO₂, in space group Pnma."]}, "run_times": {"this_property": ["Our DFT code, r²SCAN single point with electric field gradients (8 atoms, 400 k-points): 6 s on 4 vCPUs (AMD EPYC)."]}}